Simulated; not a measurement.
{"formula": "Sc2Pt2Al", "space_group": "Immm", "property": "relaxed structure and formation energy", "method": {"name": "r²SCAN", "program": "dft", "known_error": "On alloys and other crystals with few anions or none in our tests, it missed measured formation enthalpies by 0.05 eV per atom and volumes by 1.5% on average. Its competing phases and elements may have used any of our builds. Put on one zero, their energies agreed within 0.13 meV per atom in nine of ten, but about one magnetic run in fifty ended in another state."}, "notes": ["A learned potential took the relaxation's first steps, and DFT finished it. No distortion of lower symmetry was looked for, except any that an order of spins or orbitals brings, so the crystal may be unstable against one.", "The values with spin–orbit coupling rest on a further run, with no atom moved. All the others leave it out.", "The hull is built from a list of measured and predicted phases of these elements, in the same method. Most of those were relaxed by a learned potential and then loosely by DFT, which in a few left the potential's cell as it was.", "In our tests the cohesive energies of 22 transition metals missed by 0.4 eV per atom on average, and a compound carries its elements' errors in proportion.", "The states at the Fermi level are averaged over about 0.1 eV.", "The formation energy is relative to hcp Sc (ferromagnetic in r²SCAN, unlike the real metal; the moments lower that metal by about 40 meV per Sc atom), fcc Pt and fcc Al.", "Our list of phases has no other structure of this formula, so none was compared."], "structure": {"cell": {"a": 4.222, "b": 5.493, "c": 7.856}, "sites": [["Sc", "4i", 0, 0, 0.3013], ["Pt", "4g", 0, 0.2606, 0], ["Al", "2b", 0, 0.5, 0.5]], "relaxed_in": "r²SCAN", "before_relaxation": {"source": "a calculated one from the Alexandria database", "space_group": "Immm", "cell": {"a": 4.238, "b": 5.521, "c": 7.892}, "sites": [["Sc", "4i", 0, 0, 0.3015], ["Pt", "4g", 0, 0.2605, 0], ["Al", "2b", 0, 0.5, 0.5]]}}, "values": {"formation_energy_eV_per_atom": -1.203, "energy_above_hull_meV_per_atom": 64, "cohesive_energy_eV_per_atom": 5.8, "band_gap_eV": 0.0, "states_at_fermi_level_per_eV_per_atom": 0.51, "unenhanced_sommerfeld_coefficient_mJ_per_K2_per_mol_of_atoms": 1.21, "density_g_per_cm3": 9.24, "volume_Å3_per_atom": 18.22, "magnetic_order": "none", "formation_energy_with_spin_orbit_eV_per_atom": -1.194, "band_gap_with_spin_orbit_eV": 0.0, "states_at_fermi_level_with_spin_orbit_per_eV_per_atom": 0.52, "dimensions_of_bonding": 3, "is_polar": false, "nearest_neighbours_Å": {"Pt–Al": 2.55, "Sc–Pt": 2.77}, "neighbours": {"Sc": "6 Pt (2 at 2.77 and 4 at 2.94 Å), 5 Sc (1 at 3.12 and 4 at 3.56 Å) and 4 Al (2 at 3.16 and 2 at 3.17 Å)", "Pt": "2 Al at 2.55 Å, 2 Pt at 2.63 and 2.86 Å and 6 Sc (2 at 2.77 and 4 at 2.94 Å)", "Al": "4 Pt at 2.55 Å and 8 Sc (4 at 3.16 and 4 at 3.17 Å) [distorted icosahedron]"}, "lowest_mixture_of_other_formulas": [{"formula": "ScPtAl", "space_group": "Pnma", "share_of_atoms": 0.6, "formation_energy_eV_per_atom": -1.232, "structure_is_by_analogy": true}, {"formula": "ScPt", "space_group": "Cmcm", "share_of_atoms": 0.4, "formation_energy_eV_per_atom": -1.32, "structure_is_from": "OQMD"}], "energy_above_that_mixture_meV_per_atom": 64}, "notes_on_the_results": {"notes": ["The ScPt in the mixture lies 15 meV per atom below a measured form, which is in space group Pm-3m (COD 1523662).", "No lower state came from starting with parallel or opposed spins."]}, "run_times": {"relaxation_and_ground_state": ["The learned potential PET-MAD, first guess at the structure, which DFT may not use (5 atoms): 12 s on 4 vCPUs (Intel Xeon).", "r²SCAN single point, 9 runs: from 8 s (5 atoms, 432 k-points, light settings) to 33 s (10 atoms, 216 k-points, spin-polarised, light settings) on 4 vCPUs (Intel Xeon), summing to 2.6 min.", "r²SCAN single point, 2 runs (10 atoms, 216 k-points, spin-polarised, light settings): 16 to 24 s each on 16 vCPUs (Intel Xeon).", "r²SCAN relaxation (5 atoms, 576 k-points, 6 steps): 21 s on 4 vCPUs (Intel Xeon).", "r²SCAN single point with band energies (5 atoms, 576 k-points, bands at 356 k-points): 48 s on 4 vCPUs (Intel Xeon).", "r²SCAN single point with density of states (5 atoms, 7×7×7 k-mesh, 14×14×14 k-mesh for the density of states): 13 s on 4 vCPUs (Intel Xeon).", "r²SCAN+SOC single point with density of states (5 atoms, 7×7×7 k-mesh, 14×14×14 k-mesh for the density of states): 17 s on 16 vCPUs (Intel Xeon).", "Together these used 32 vCPU-minutes."]}}